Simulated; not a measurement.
{"formula": "Cu3ScSe3", "space_group": "R-3", "property": "effective masses", "method": {"name": "r²SCAN without spin–orbit coupling or phonons, as the bare bands' conductivity masses, averaged over each edge's carriers at 300 K", "program": "The DFT code and BoltzTraP2 26.3.1", "known_error": "In our tests against HSE06 with spin–orbit coupling, r²SCAN's mean masses were 8% off for the electrons of 12 semiconductors and 13% off for the holes of nine, which were mostly too light."}, "notes": ["A carrier's mass is the harmonic mean over directions.", "The distance to the next band is the least at one k-point, among the states within 0.1 eV of the edge.", "Spin–orbit coupling splits a degenerate valence top, and can make the holes' density-of-states mass lighter.", "Coordinates of k are in the reciprocal axes of the conventional cell.", "The remaining notes are on the crystal's structure and ground state.", "r²SCAN puts Cu's and Ag's filled d levels too high, so such a compound's gap is typically 0.6 to 1.1 eV too narrow, and can close."], "structure": {"cell": {"a": 6.813, "c": 19.297}, "sites": [["Cu", "18f", -0.0006, 0.3474, 0.1278], ["Sc", "6c", 0, 0, 0.3333], ["Se", "18f", 0.0011, 0.3297, 0.9221]], "relaxed_in": "r²SCAN", "starting_structure": "a calculated one from the Materials Project"}, "values": {"electron_mass_mₑ": 1.3, "electron_masses_by_direction_mₑ": {"in the ab plane": 1.5, "along c": 0.95}, "electron_density_of_states_mass_mₑ": 3.7, "effective_density_of_conduction_states_at_300_K_per_cm3": 1.8e+20, "conduction_bottom_at": "zone-boundary point k = (0.5, 0, 0.5)", "distance_to_the_next_conduction_band_eV": 0.06, "hole_mass_mₑ": 0.52, "hole_masses_by_direction_mₑ": {"in the ab plane": 0.45, "along c": 0.79}, "hole_density_of_states_mass_mₑ": 1.1, "effective_density_of_valence_states_at_300_K_per_cm3": 2.7e+19, "valence_top_at": "Γ", "distance_to_the_next_valence_band_eV": 0.0}, "ground_state": {"method": "r²SCAN", "program": "dft", "energy_above_hull_meV_per_atom": 24, "magnetic_order": "none"}, "notes_on_the_results": {"notes": ["Two bands meet at the valence top, to within 5 meV."]}, "run_times": {"this_property": ["r²SCAN single point with band energies, 2 runs (14 atoms, 50 k-points): 10 s (bands at 1 k-point) and 22 s (bands at 40 k-points) on 4 vCPUs (AMD EPYC).", "r²SCAN single point with band energies, 5 runs (14 atoms, 50 k-points): from 21 s (bands at 230 k-points) to 37 s (bands at 320 k-points) on 16 vCPUs (AMD EPYC), summing to 2.4 min.", "BoltzTraP2, band interpolation and Boltzmann transport (14 atoms, 6 bands, 762 irreducible k-points): 43 s on 4 vCPUs (Intel Xeon).", "Together these used 44 vCPU-minutes."]}}